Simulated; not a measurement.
{"formula": "FeF3", "space_group": "R-3c", "property": "effective masses", "method": {"name": "r²SCAN+U without spin–orbit coupling or phonons, as the bare bands' conductivity masses, averaged over each edge's carriers at 300 K", "program": "The DFT code and BoltzTraP2 26.3.1", "known_error": "We have no test on magnets or on bands as narrow as its electrons', whose masses depend strongly on the functional and the U, and whose real carriers often hop as small polarons."}, "notes": ["A carrier's mass is the harmonic mean over directions.", "The distance to the next band is the least at one k-point, among the states within 0.1 eV of the edge.", "The moments are held in their order, which a real crystal may have lost at 300 K. Another order, even of nearly the same energy, can halve or double a heavy mass.", "Values are capped at 50 mₑ. A heavier mass is only rough, and the interpolation's noise can make it far too light.", "These masses can depend strongly on the U, and with the same U two codes differed by a quarter in one of our tests. Real carriers in such a crystal may hop as small polarons, which are left out.", "Coordinates of k are in the reciprocal axes of the conventional cell.", "The remaining notes are on the crystal's structure and ground state.", "In our tests on five chlorides and bromides, the gap in r²SCAN with a U was up to 1.5 eV too narrow. We have tested no fluoride, whose gap may be several eV too narrow.", "r²SCAN+U can choose the wrong magnetic order, or give one to a crystal that really has none."], "structure": {"cell": {"a": 5.147, "c": 13.417}, "sites": [["Fe", "6b", 0, 0, 0], ["F", "18e", 0.3977, 0, 0.25]], "relaxed_in": "r²SCAN+U (U = 2.5 eV on Fe)", "starting_structure": "a measured one from the Crystallography Open Database"}, "values": {"electron_mass_mₑ": "over 50", "electron_masses_by_direction_mₑ": {"in the ab plane": "over 50", "along c": "over 50"}, "electron_density_of_states_mass_mₑ": "over 50", "conduction_bottom_at": "zone-boundary point k = (0.5, 0, 0.5)", "distance_to_the_next_conduction_band_of_its_spin_eV": 0.0, "hole_mass_mₑ": 2.8, "hole_masses_by_direction_mₑ": {"in the ab plane": 2.8, "along c": 2.7}, "hole_density_of_states_mass_mₑ": 7.0, "effective_density_of_valence_states_at_300_K_per_cm3": 4.7e+20, "valence_top_at": "zone-boundary point k = (0.5, 0, 0.5)", "distance_to_the_next_valence_band_of_its_spin_eV": 0.06}, "ground_state": {"method": "r²SCAN+U", "program": "dft", "energy_above_hull_meV_per_atom": 0, "magnetic_order": "antiferromagnetic"}, "notes_on_the_results": {"notes": ["Electrons, whose edge lies at the zone-boundary point k = (0.5, 0, 0.5): 75 mₑ in the ab plane and 81 along c, with a harmonic mean of 77. Their density-of-states mass, with all bands and valleys, is 53 mₑ. At the edge's own wavevector, the next band of its spin lies 0.03 eV higher. Among the states within 0.1 eV of the edge, that vertical distance falls to zero."]}, "run_times": {"this_property": ["r²SCAN+U single point with band energies, 5 runs (8 atoms, 7×7×7 k-mesh, spin-polarised): from 5 s (bands at 90 k-points) to 26 s (bands at 320 k-points) on 16 vCPUs (AMD EPYC), summing to 73 s.", "BoltzTraP2, band interpolation and Boltzmann transport (8 atoms, 10 bands, 612 irreducible k-points): 10 s on 4 vCPUs (AMD EPYC).", "Together these used 20 vCPU-minutes."]}}